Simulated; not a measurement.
{"formula": "Cu10Fe2Sb4S13", "space_group": "I-42m", "property": "relaxed structure and formation energy", "method": {"name": "r²SCAN", "program": "dft", "known_error": "On compounds other than oxides and halides in our tests, it missed measured formation enthalpies by 0.06 eV per atom and volumes by 1.6% on average. Its competing phases and elements may have used any of our builds. Put on one zero, their energies agreed within 0.13 meV per atom in nine of ten, but about one magnetic run in fifty ended in another state."}, "notes": ["A learned potential took the relaxation's first steps, and DFT finished it. No distortion of lower symmetry was looked for, except any that an order of spins or orbitals brings, so the crystal may be unstable against one.", "The values with spin–orbit coupling rest on a further run, with no atom moved and the spins started along c. All the others leave it out.", "The hull is built from a list of measured and predicted phases of these elements, in the same method. Most of those were relaxed by a learned potential and then loosely by DFT, which in a few left the potential's cell as it was.", "In our tests the cohesive energies of 22 transition metals missed by 0.4 eV per atom on average, and a compound carries its elements' errors in proportion.", "A label such as Cu1 counts that element's sites, in the structure's order.", "Its gap is called direct or indirect in the zone of the magnetic cell, which is twice as large as the crystal's primitive cell and folds its bands.", "r²SCAN can choose the wrong magnetic order, or give one to a crystal that really has none."], "caution": "Some of these results are doubtful; see the notes after them.", "values": {"formation_energy_eV_per_atom": -0.302, "energy_above_hull_meV_per_atom": 71, "cohesive_energy_eV_per_atom": 3.64, "band_gap_eV": 0.34, "gap_is_direct": false, "least_direct_gap_eV": 0.46, "density_g_per_cm3": 4.96, "volume_Å3_per_atom": 19.06, "magnetic_order": "antiferromagnetic", "kind_of_order_is_decided_in_this_method": true, "net_moment_μB_per_formula_unit": 0.0, "formation_energy_with_spin_orbit_eV_per_atom": -0.299, "band_gap_with_spin_orbit_eV": 0.32, "dimensions_of_bonding": 3, "is_polar": false, "nearest_neighbours_Å": {"Cu–S": 2.24, "Fe–S": 2.24, "Sb–S": 2.44}, "neighbours": {"Cu1 and Cu3": "4 S at 2.30 Å [CuS₄ tetrahedron, angles 105 to 112°]", "Cu2": "3 S (2 at 2.24 and 1 at 2.31 Å) [distorted CuS₃ trigonal plane]", "Fe": "3 S (2 at 2.24 and 1 at 2.33 Å) [distorted FeS₃ trigonal plane]", "Sb": "3 S (2 at 2.44 and 1 at 2.51 Å) [SbS₃ trigonal pyramid]", "S1": "4 Cu at 2.31 Å and 2 Fe at 2.33 Å", "S2": "1 Fe at 2.24 Å, 2 Cu at 2.30 Å and 1 Sb at 2.51 Å", "S3": "3 Cu (1 at 2.24 and 2 at 2.30 Å) and 1 Sb at 2.44 Å"}, "shortest_distances_of_other_pairs_Å": {"Cu–Cu": 3.26, "Cu–Fe": 3.28, "Fe–Sb": 3.34, "Cu–Sb": 3.36}, "lowest_mixture_of_other_formulas": [{"formula": "Cu9Sb4S12", "space_group": "R3", "share_of_atoms": 0.647, "formation_energy_eV_per_atom": -0.347, "structure_is_by_analogy": true}, {"formula": "CuFeS2", "space_group": "I-42d", "share_of_atoms": 0.276, "formation_energy_eV_per_atom": -0.539, "structure_is_from": "the Materials Project"}, {"formula": "Cu", "share_of_atoms": 0.043}, {"formula": "Sb", "share_of_atoms": 0.035}], "energy_above_that_mixture_meV_per_atom": 71}, "structure": {"cell": {"a": 10.362, "c": 10.294}, "sites": [["Cu", "4d", 0, 0.5, 0.25], ["Cu", "8f", 0.2225, 0, 0], ["Cu", "8g", 0.252, 0, 0.5], ["Fe", "4e", 0, 0, 0.2263], ["Sb", "8i", 0.2277, 0.2277, 0.2326], ["S", "2a", 0, 0, 0], ["S", "8i", 0.1164, 0.1164, 0.6323], ["S", "16j", 0.1156, 0.3644, 0.8839]], "relaxed_in": "r²SCAN", "before_relaxation": {"source": "a calculated one from the Materials Project", "space_group": "I-42m", "cell": {"a": 10.383, "c": 10.42}, "sites": [["Cu", "4d", 0, 0.5, 0.25], ["Cu", "8f", 0.2224, 0, 0], ["Cu", "8g", 0.2502, 0, 0.5], ["Fe", "4e", 0, 0, 0.2237], ["Sb", "8i", 0.2261, 0.2261, 0.2311], ["S", "2a", 0, 0, 0], ["S", "8i", 0.1146, 0.1146, 0.6339], ["S", "16j", 0.1162, 0.3658, 0.8846]]}}, "notes_on_the_results": {"notes": ["Through its 4 S, Cu1 shares corners with 8 Cu (Cu–S–Cu 104 to 116°) and 4 Sb. Through its 3 S, Cu2 shares corners with 7 Cu (Cu–S–Cu 90 to 180°), 2 Fe and 2 Sb. Through its 4 S, Cu3 shares corners with 6 Cu (Cu–S–Cu 104 to 116°), 2 Fe and 4 Sb. Through its 3 S, Fe shares corners with 8 Cu, 1 Fe (Fe–S–Fe 180°) and 2 Sb. Through its 3 S, Sb shares corners with 8 Cu and 1 Fe.", "The formation energy is relative to fcc Cu, ferromagnetic bcc Fe, rhombohedral Sb and orthorhombic S₈.", "No other structure of this formula was found to lie lower.", "Without a U, the gap in r²SCAN of a compound with moments on an open d shell can be several times too narrow."]}, "run_times": {"relaxation_and_ground_state": ["The learned potential PET-OMat, first guess at the structure, which DFT may not use (29 atoms): 12 s on 4 vCPUs (AMD EPYC).", "r²SCAN single point, 2 runs (29 atoms): 39 s (4×4×4 k-mesh, light settings) and 83 s (3×3×3 k-mesh, spin-polarised) on 4 vCPUs.", "r²SCAN single point, 10 runs (spin-polarised): from 22 s (29 atoms, 4×4×4 k-mesh, light settings) to 2.0 min (58 atoms, 32 k-points, light settings) on 16 vCPUs, summing to 11 min.", "r²SCAN relaxation, 2 runs (spin-polarised): 67 s (29 atoms, 72 k-points, 6 steps) and 89 s (58 atoms, 3×3×3 k-mesh, 5 steps) on 16 vCPUs (AMD EPYC).", "r²SCAN single point with band energies, 4 runs (58 atoms, spin-polarised): from 80 s (3×3×3 k-mesh, bands at 12 k-points) to 3.3 min (36 k-points, bands at 35 k-points) on 16 vCPUs (AMD EPYC), summing to 8.8 min.", "r²SCAN+SOC single point with band energies (58 atoms, 3×3×3 k-mesh, bands at 12 k-points): 3.6 min on 16 vCPUs (AMD EPYC).", "Together these used 7.0 vCPU-hours."]}}